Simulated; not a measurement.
{"formula": "MoTe2", "space_group": "R3m", "property": "one free layer's structure and bands, and the energy to peel it off the crystal", "method": {"name": "r²SCAN+rVV10, with HSE06 for the gap that is marked so", "program": "dft", "known_error": "In our tests its exfoliation energies lay within the wide scatter of measurements for three crystals and 35% under the one measurement for a fourth, the gaps of 11 monolayers were on average a fifth narrower than tunnelling spectra give on a substrate (which itself narrows them), and the ionisation energies of three dichalcogenides were within 0.15 eV of the usual values on a substrate, so that with the narrow gaps their affinities came out 0.4 to 0.6 eV too large, while wide-gap BN's ionisation energy was 1.5 eV too small. Those tests were all without HSE06."}, "notes": ["The layer's other figures leave out spin–orbit coupling.", "The shortest contact between the crystal's layers is Te–Te.", "The layer was relaxed with about 14 Å of vacuum between its images, keeping its symmetry, and wasn't tested for distortions or unstable vibrations. Its cell is converged to about 0.3% by its stress, with any steps made between relaxations in fixed cells.", "The space group and the ground state are the bulk crystal's, as are the sizes of the errors in the later notes, though their warnings about the method hold for the layer too.", "The remaining notes are on the crystal's structure and ground state.", "Without spin–orbit coupling, a narrow gap in r²SCAN+rVV10 of a compound of Sb, Te, Hg or Tl can be too wide as well as too narrow."], "caution": "Some of these results are doubtful; see the notes after them.", "structure": {"free_layer": {"layer_group_in_its_standard_setting": "p-6m2", "cell": {"a": 3.539, "b": 3.539, "gamma": 120.0}, "columns": ["element", "x", "y", "height_Å"], "atoms": [["Mo", 0.6667, 0.3333, 0.0], ["Te", 0.0, 0.0, -1.794], ["Te", 0.0, 0.0, 1.794]], "relaxed_in": "r²SCAN+rVV10"}, "bulk_crystal": {"cell": {"a": 3.546, "c": 21.336}, "sites": [["Mo", "3a", 0, 0, 0], ["Te", "3a", 0, 0, 0.2494], ["Te", "3a", 0, 0, 0.4174]], "relaxed_in": "r²SCAN+rVV10", "starting_structure": "a calculated one from the Alexandria database"}}, "values": {"exfoliation_energy_meV_per_Å2": 22.0, "exfoliation_energy_meV_per_atom": 80, "layer_band_gap_eV": 1.17, "layer_gap_is_direct": true, "layer_valence_top_at": "K", "layer_conduction_bottom_at": "K", "layer_band_gap_hse06_eV": 1.51, "layer_band_gap_with_spin_orbit_eV": 1.04, "layer_ionisation_energy_eV": 5.08, "layer_electron_affinity_eV": 3.9, "layer_magnetic_order": "none", "layer_thickness_between_outermost_nuclei_Å": 3.59, "layer_strain_when_freed_percent": -0.2, "layer_spacing_in_the_crystal_Å": 7.11, "shortest_contact_between_layers_Å": 4.08}, "ground_state": {"method": "r²SCAN+rVV10", "program": "dft", "energy_above_hull_meV_per_atom": 0, "magnetic_order": "none"}, "notes_on_the_results": {"notes": ["Where the edges lie is less sure than the gap, since other valleys may come close.", "In HSE06, by the DFT code, at the same positions and without spin–orbit coupling, the layer's gap is 1.51 eV, direct or nearly so. The crystal's gap in HSE06 is 1.24 eV.", "In the DFT code's r²SCAN+rVV10, the layer's gap is 1.04 eV with spin–orbit coupling and 1.17 eV without."]}, "run_times": {"this_property": ["r²SCAN+rVV10 single point, 5 runs (3 atoms): from 4 s (49 k-points, cell with vacuum) to 25 s (486 k-points) on 4 vCPUs, summing to 51 s.", "r²SCAN+rVV10 relaxation in a fixed cell, 3 runs (3 atoms, 81 k-points, cell with vacuum): from 6 s (2 steps) to 6 s (4 steps) on 4 vCPUs (AMD EPYC), summing to 18 s.", "r²SCAN+rVV10 single point with band energies, 4 runs (3 atoms, 49 k-points, cell with vacuum): from 6 s (bands at 11 k-points) to 19 s (bands at 53 k-points) on 4 vCPUs, summing to 43 s.", "HSE06 single point with band energies, 2 runs (3 atoms, bands at 4 k-points): 18 s (256 k-points) and 25 s (128 k-points, cell with vacuum) on 16 vCPUs (AMD EPYC).", "HSE06 single point (3 atoms, 256 k-points): 18 s on 16 vCPUs (AMD EPYC).", "r²SCAN+rVV10+SOC single point with band energies (3 atoms, 72 k-points, bands at 11 k-points, cell with vacuum): 16 s on 4 vCPUs (AMD EPYC).", "r²SCAN+rVV10+SOC single point with band energies (3 atoms, 72 k-points, with a search for the band edges over many further k-points, cell with vacuum): 7 s on 16 vCPUs (AMD EPYC).", "Together these used 27 vCPU-minutes."]}}